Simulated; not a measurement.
{"formula": "VNiAs", "space_group": "P-62m", "property": "orbital make-up of the electronic states", "method": {"name": "r²SCAN, with Löwdin's projections of the states", "program": "our DFT code", "known_error": "In our tests on 61 crystals, our DFT code and VASP agreed within 0.05 eV on a centre and 1 point on a share nine times in ten, but another choice of orbitals often changes a share by 10 to 60% of itself, and typically moves a centre by 0.1 eV, or by 0.3 for an early metal's d and 0.7 for a metal's p."}, "notes": ["Our DFT code projects the states on free atoms' orbitals, made orthogonal by Löwdin's method, and our own script averages over energy, so counts and shares are approximate.", "A shell's centre is the mean energy of the middle 80% of its filled states, over all its element's atoms, and its marks are the means around their 10% and 90% points. Its count includes its share of the bonds, so a formally empty shell has one too.", "Energies are from the Fermi level, and states are counted down to −12 eV, or −17 for V 3d, As 4s and As 4p. A shell may have gaps between its marks, so its centre is a mean and needn't be a level. Weight in a distant band can pull a mark far out, and the centre too.", "Densities of states are of both spins, and are converged to about 5%, except beside narrow peaks and in dips. Those at the Fermi level are averaged over about 0.1 eV, so beside a steep edge they take in its tail.", "The rest of the states lies in shells that aren't named, such as most elements' outer s, or in no orbital, as between the atoms. Most metals' empty p shells aren't projected on, so their neighbours' counts and shares take in part of that weight.", "The remaining notes are on the crystal's structure and ground state.", "r²SCAN can give a metal moments that are too large, or that the real one lacks, and can choose the wrong order.", "r²SCAN's large moments on V made several metals' volumes over 5% too large in our tests."], "caution": "The crystal's structure or ground state is in some doubt; see the notes after the results.", "structure": {"cell": {"a": 6.084, "c": 3.717}, "sites": [["V", "3f", 0.4143, 0, 0], ["Ni", "3g", 0.7484, 0, 0.5], ["As", "1a", 0, 0, 0], ["As", "2d", "1/3", "2/3", 0.5]], "relaxed_in": "r²SCAN", "starting_structure": "a calculated one from the Open Quantum Materials Database"}, "values": {"filled_shells": {"V 3d": {"electrons_per_atom": 4.0, "centre_eV": -2.0, "lower_mark_eV": -5.4, "upper_mark_eV": -0.3}, "Ni 3d": {"electrons_per_atom": 8.9, "centre_eV": -2.47, "lower_mark_eV": -4.4, "upper_mark_eV": -1.1}, "As 4s": {"electrons_per_atom": 1.6, "centre_eV": -12.86, "lower_mark_eV": -13.7, "upper_mark_eV": -9.7}, "As 4p": {"electrons_per_atom": 3.9, "centre_eV": -5.18, "lower_mark_eV": -7.1, "upper_mark_eV": -2.4}}, "states_at_the_fermi_level_per_eV_per_atom": 0.8, "mean_states_per_eV_per_atom_in_ranges_from_the_fermi_level": {"−1.5 to 0 eV": 0.83, "−0.3 to 0 eV": 0.63, "0 to 0.3 eV": 0.68, "0 to 1.5 eV": 0.71}, "shares_at_the_fermi_level_percent": {"V 3d": 62, "Ni 3d": 25, "As 4p": 9, "As 4s": 1, "the rest": 3}, "states_at_the_fermi_level_per_eV_per_atom_of_its_element": {"V 3d": 1.49, "Ni 3d": 0.6, "As 4s": 0.023, "As 4p": 0.22}}, "ground_state": {"method": "r²SCAN", "program": "our DFT code", "energy_above_hull_meV_per_atom": 11, "magnetic_order": "antiferromagnetic"}, "notes_on_the_results": {"notes": ["Within 1.5 eV of the Fermi level the density of states, per eV and atom and averaged over about 0.1 eV, is highest (1.27) at −1.15 eV. Within 1.5 eV of the Fermi level it is lowest (0.42) at −0.55 eV.", "The remaining notes are on the crystal's structure and ground state.", "The crystal lies 11 meV per atom above another structure of this formula, one from the Materials Project in space group Pnma.", "A non-collinear magnetic order, of which none was calculated, is likely to be lower.", "In its magnetic order, a distortion shifts atoms by up to 0.03 Å, which is averaged out in the structure that is given."]}, "run_times": {"this_property": ["Our DFT code, r²SCAN single point with density of states (18 atoms, 8×8×8 k-mesh, 14×14×14 k-mesh for the density of states, spin-polarised): 10 min on 16 vCPUs (AMD EPYC)."]}}